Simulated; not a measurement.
{"material": "amorphous SiO₂/largely crystalline HfO₂ with an oxide layer of Lu", "family": "dipole layers between amorphous silica and largely crystalline hafnia", "design": {"dopant": "Lu", "codopant": null, "share": 50}, "added_cations_1e14_per_cm2": {"Lu": 7.26}, "method": "Learned potentials made this structure. NEP89 quenched the two films, and PET-MAD relaxed them, and then, with every mass set to 25 u, melted the middle of the stack at 5000 K, held it at 3200 K for 4.5 ps, cooled it to 1400 K in 9 ps and then to 100 K, and relaxed it. r²SCAN at 500 eV (PAW, Γ point, dipole correction) then relaxed it for up to 12 steps, towards 0.12 eV/Å. Atoms tagged 0 stayed where the potentials put them, and those tagged 2 moved as one body. The undoped stacks' and crystalline oxides' values were calculated beforehand in the DFT code, with the same PAW files. A threshold shift is the vacuum step of a blank, which is the same stack with a layer of HfO₂, less this stack's.", "check_against_measurements": "This method missed its check: for six elements, differences between mean shifts were 0.32 V off, where 0.25 was allowed and predicting no change gives 0.44. That supports a large change's direction, and not its size. The other quantities are unchecked. No measured shift was compared for Lu.", "limits": "There is no silicon channel, gate metal or fixed charge, and the layer was put at the interface by hand. The potentials have no explicit long-range electrostatics. PET-MAD's energies favour large dipoles more than r²SCAN's do, so it probably exaggerates differences between layers. The slab's free faces can set its gap. The melt's height is fixed by an assumed volume for each oxide, which the added thickness mostly repeats.", "note": "This is one small glass. Its step scatters from glass to glass by 0.6 to 1.2 V, depending on the layer, so only the mean of many is a prediction. A state's shares are as the DFT code divides it among the atoms, and another division would give other shares.", "zero_of_the_shifts": "The blank only adds HfO₂ to HfO₂, which should shift nothing, yet its vacuum step lies 0.26 ± 0.05 V from that of the stack with no layer, for an unknown cause. So the zero of these shifts is unsure by about that much, and those from the blank were mostly more negative than the measured ones. This layer's mean shift is negative from the blank and positive from the stack with no layer, so the calculation doesn't show which way it moves a threshold.", "threshold_shift_of_all_cells_V": {"mean": -0.252, "standard_error": 0.076, "cells": 128, "mean_from_the_stack_with_no_layer": 0.013}, "r2SCAN": {"vacuum_step_hafnia_less_silica_eV": -1.054, "slab_gap_eV": 4.241, "highest_filled_state_shares": {"O": 0.96, "Si": 0.0, "Hf": 0.04, "Lu": 0.0}, "lowest_empty_state_shares": {"O": 0.54, "Si": 0.03, "Hf": 0.3, "Lu": 0.13}, "threshold_shift_V": -0.571, "largest_force_left_eV_per_angstrom": 0.094, "dopants": {"Lu": {"effective_coordination_number": 5.37, "oxygen_bond_angstrom": 2.232, "share_of_its_oxygens_on_Si": 0.54, "share_of_its_oxygens_on_Hf": 0.61}}, "Si_O_Si_bridges": 40, "oxygens_on_one_Si": 17, "O_O_bonds": 0}, "structure_from_the_learned_potentials": {"cell_angstrom": [10.5, 10.5, 29.0], "elements": "O Si O O O O O O O O O O O Si Si Si O O Si Si O O O O Si Si O Si Si O Si O Si O O O O Si O Si Si O O O Si O O O O O Si O O O O O O O Si O Si O Si O O Si Si Si Si O O O O Hf O O O Hf O O O Hf O O Hf O O Hf Hf O O Hf O O O O Hf O O O O Hf Hf O Hf O Hf Hf O Hf O O O Hf O O Hf O O Hf O O O Hf Hf O Hf O O O O Hf Hf O O Hf O O O O O Hf O O O O O Lu O Lu O O O Lu Lu O O O Lu Lu O Lu Lu O", "tags": "10011000111011110011001000001110011011000111110101101001111000011100110012112122211122112221111112212122222121121222112122112111221221122111222111111111111111111111", "positions_angstrom": [[8.331, 8.187, 12.602], [8.002, 7.991, 6.052], [7.133, 3.147, 7.423], [7.894, 6.541, 9.476], [1.754, 5.907, 11.216], [8.863, 3.274, 5.515], [6.727, 7.056, 5.665], [1.797, 2.548, 8.502], [1.82, 6.589, 13.624], [4.456, 4.622, 12.594], [3.406, 4.193, 10.261], [3.029, 1.208, 6.588], [9.184, 0.071, 11.829], [5.107, 10.291, 12.188], [6.697, 2.21, 11.229], [5.45, 4.534, 13.881], [7.755, 9.486, 5.39], [6.931, 1.698, 5.166], [4.779, 4.592, 11.019], [1.147, 8.653, 16.284], [6.109, 5.636, 7.798], [7.339, 0.576, 7.526], [8.095, 4.806, 16.237], [2.779, 5.827, 8.404], [5.842, 5.8, 6.211], [6.678, 1.872, 8.293], [9.803, 2.257, 7.971], [6.895, 0.259, 5.968], [4.522, 8.891, 9.484], [6.246, 3.132, 14.062], [1.131, 5.425, 12.728], [10.271, 7.116, 8.183], [10.006, 3.238, 6.652], [9.029, 7.177, 18.007], [5.99, 3.569, 10.803], [5.298, 10.439, 5.97], [5.681, 7.93, 8.909], [0.814, 2.933, 14.136], [10.113, 4.796, 7.098], [2.876, 5.554, 6.804], [8.895, 7.682, 8.841], [7.191, 1.654, 9.799], [8.13, 1.667, 15.056], [5.291, 9.719, 10.689], [9.377, 8.955, 11.606], [5.423, 5.944, 10.426], [8.03, 8.326, 7.636], [0.681, 4.343, 9.614], [1.516, 6.285, 6.219], [1.489, 1.769, 15.038], [9.523, 1.621, 11.815], [4.183, 9.732, 8.135], [5.643, 1.331, 12.055], [0.881, 2.665, 6.003], [4.234, 6.1, 6.08], [9.228, 8.722, 10.013], [2.886, 8.905, 15.974], [3.509, 10.12, 12.61], [2.138, 5.102, 9.775], [3.01, 3.944, 6.61], [10.464, 6.344, 6.759], [6.355, 4.455, 5.396], [4.367, 0.51, 7.173], [10.045, 5.493, 13.085], [10.375, 2.016, 10.505], [6.293, 6.484, 9.162], [2.219, 2.569, 6.922], [7.271, 3.165, 5.81], [0.349, 2.781, 9.178], [3.263, 8.19, 10.161], [9.401, 7.14, 5.753], [5.075, 1.674, 8.076], [9.15, 2.004, 17.713], [9.215, 10.209, 23.406], [2.156, 4.701, 16.239], [3.994, 7.629, 20.188], [5.715, 8.745, 22.013], [9.346, 1.343, 19.658], [2.215, 0.968, 21.826], [2.216, 3.493, 22.014], [7.466, 1.002, 23.782], [6.377, 7.722, 13.882], [8.115, 7.497, 15.183], [6.124, 7.782, 18.259], [7.464, 7.626, 22.302], [3.964, 6.253, 23.774], [1.115, 5.292, 18.897], [4.66, 8.848, 17.343], [2.216, 10.21, 23.407], [3.966, 9.061, 23.834], [9.213, 0.962, 21.823], [5.549, 6.364, 19.654], [3.617, 6.964, 17.566], [0.592, 2.526, 20.216], [8.571, 10.102, 19.223], [9.191, 4.502, 18.638], [7.533, 3.413, 18.063], [3.966, 1.003, 23.778], [2.216, 8.743, 22.015], [7.669, 2.505, 19.906], [5.716, 6.219, 21.821], [2.276, 3.749, 19.722], [3.965, 2.378, 22.307], [9.215, 3.488, 22.018], [5.716, 4.962, 23.403], [7.462, 3.812, 23.833], [3.964, 7.629, 22.304], [10.066, 8.95, 18.754], [7.464, 9.06, 23.829], [2.408, 6.895, 19.153], [0.641, 0.038, 19.475], [0.467, 3.81, 23.833], [3.674, 2.33, 20.256], [5.716, 10.211, 23.406], [9.217, 8.74, 22.015], [0.463, 6.251, 23.783], [7.291, 6.669, 16.833], [3.729, 5.126, 19.536], [9.219, 6.212, 21.822], [2.524, 0.791, 19.557], [2.21, 6.217, 21.824], [3.966, 3.812, 23.832], [0.866, 9.356, 14.716], [9.256, 6.088, 19.749], [0.465, 7.623, 22.308], [0.294, 7.502, 20.125], [6.141, 1.335, 15.429], [6.7, 5.582, 13.671], [0.466, 9.059, 23.834], [7.465, 6.254, 23.774], [3.702, 10.075, 18.614], [2.215, 4.961, 23.406], [7.464, 2.375, 22.308], [7.488, 6.871, 20.247], [5.964, 2.569, 16.979], [0.466, 2.374, 22.307], [5.715, 3.495, 22.012], [4.405, 7.42, 13.41], [5.786, 10.119, 16.33], [0.622, 7.098, 15.921], [5.718, 0.969, 21.825], [9.216, 4.96, 23.406], [0.463, 1.0, 23.778], [10.361, 9.69, 16.854], [1.429, 8.265, 17.953], [8.125, 2.49, 12.016], [10.266, 3.569, 15.216], [2.754, 0.066, 14.55], [10.339, 2.068, 13.135], [3.624, 3.174, 16.486], [4.129, 1.578, 15.141], [2.372, 2.388, 18.163], [6.454, 5.152, 18.284], [9.905, 1.129, 15.972], [8.277, 3.913, 14.253], [4.559, 4.745, 15.203], [0.356, 8.488, 12.118], [1.665, 3.937, 13.2], [2.652, 8.028, 12.113], [0.17, 5.12, 16.852], [5.998, 9.699, 13.409], [10.024, 7.579, 14.001], [3.307, 6.481, 15.37], [5.605, 7.363, 15.761]]}, "structure_after_r2SCAN": {"cell_angstrom": [10.5, 10.5, 29.0], "elements": "O Si O O O O O O O O O O O Si Si Si O O Si Si O O O O Si Si O Si Si O Si O Si O O O O Si O Si Si O O O Si O O O O O Si O O O O O O O Si O Si O Si O O Si Si Si Si O O O O Hf O O O Hf O O O Hf O O Hf O O Hf Hf O O Hf O O O O Hf O O O O Hf Hf O Hf O Hf Hf O Hf O O O Hf O O Hf O O Hf O O O Hf Hf O Hf O O O O Hf Hf O O Hf O O O O O Hf O O O O O Lu O Lu O O O Lu Lu O O O Lu Lu O Lu Lu O", "tags": "10011000111011110011001000001110011011000111110101101001111000011100110012112122211122112221111112212122222121121222112122112111221221122111222111111111111111111111", "positions_angstrom": [[8.446, 8.275, 12.514], [8.002, 7.991, 6.052], [7.133, 3.147, 7.423], [7.909, 6.544, 9.487], [1.773, 6.039, 11.118], [8.863, 3.274, 5.515], [6.727, 7.056, 5.665], [1.797, 2.548, 8.502], [1.965, 6.74, 13.537], [4.582, 4.784, 12.574], [3.422, 4.231, 10.298], [3.029, 1.208, 6.588], [9.199, 0.181, 11.826], [5.266, 10.486, 12.063], [6.809, 2.396, 11.178], [5.661, 4.818, 13.787], [7.755, 9.486, 5.39], [6.931, 1.698, 5.166], [4.814, 4.689, 10.986], [1.481, 8.977, 16.118], [6.109, 5.636, 7.798], [7.339, 0.576, 7.526], [8.381, 5.196, 16.121], [2.779, 5.827, 8.404], [5.842, 5.8, 6.211], [6.678, 1.872, 8.293], [9.803, 2.257, 7.971], [6.895, 0.259, 5.968], [4.628, 8.966, 9.481], [6.492, 3.44, 13.957], [1.251, 5.599, 12.64], [10.271, 7.116, 8.183], [10.006, 3.238, 6.652], [9.32, 7.693, 17.881], [6.079, 3.732, 10.723], [5.298, 10.439, 5.97], [5.766, 8.0, 8.88], [0.986, 3.112, 13.994], [10.113, 4.796, 7.098], [2.876, 5.554, 6.804], [8.895, 7.682, 8.841], [7.242, 1.734, 9.779], [8.352, 2.0, 14.986], [5.43, 9.912, 10.566], [9.444, 9.08, 11.52], [5.386, 6.055, 10.374], [8.03, 8.326, 7.636], [0.698, 4.36, 9.614], [1.516, 6.285, 6.219], [1.701, 1.994, 14.908], [9.599, 1.718, 11.803], [4.183, 9.732, 8.135], [5.744, 1.543, 12.015], [0.881, 2.665, 6.003], [4.234, 6.1, 6.08], [9.23, 8.799, 9.945], [3.207, 9.265, 15.879], [3.684, 10.348, 12.506], [2.154, 5.129, 9.773], [3.01, 3.944, 6.61], [10.464, 6.344, 6.759], [6.355, 4.455, 5.396], [4.367, 0.51, 7.173], [10.172, 5.684, 13.057], [10.477, 2.011, 10.492], [6.31, 6.528, 9.135], [2.219, 2.569, 6.922], [7.271, 3.165, 5.81], [0.359, 2.805, 9.165], [3.401, 8.289, 10.223], [9.401, 7.14, 5.753], [5.075, 1.674, 8.076], [9.484, 2.557, 17.616], [9.543, 10.735, 23.261], [2.423, 5.035, 16.132], [4.311, 8.142, 20.035], [6.043, 9.271, 21.868], [9.675, 1.829, 19.532], [2.543, 1.494, 21.681], [2.544, 4.02, 21.869], [7.794, 1.528, 23.637], [6.593, 7.969, 13.778], [8.373, 7.854, 15.08], [6.428, 8.235, 18.138], [7.792, 8.153, 22.157], [4.292, 6.779, 23.629], [1.403, 5.759, 18.782], [4.929, 9.248, 17.238], [2.544, 10.736, 23.262], [4.294, 9.587, 23.689], [9.541, 1.489, 21.678], [5.853, 6.845, 19.532], [3.915, 7.344, 17.475], [0.899, 3.027, 20.086], [8.914, 10.615, 18.978], [9.447, 5.021, 18.525], [7.814, 3.877, 17.961], [4.294, 1.529, 23.632], [2.544, 9.269, 21.87], [7.99, 2.99, 19.798], [6.044, 6.745, 21.676], [2.584, 4.227, 19.607], [4.293, 2.904, 22.162], [9.543, 4.014, 21.873], [6.044, 5.488, 23.258], [7.79, 4.339, 23.687], [4.292, 8.155, 22.159], [10.408, 9.436, 18.55], [7.792, 9.587, 23.684], [2.704, 7.358, 19.065], [0.967, 0.543, 19.282], [0.795, 4.336, 23.687], [4.004, 2.827, 20.111], [6.044, 10.738, 23.261], [9.545, 9.266, 21.869], [0.791, 6.777, 23.637], [7.576, 7.092, 16.75], [4.021, 5.612, 19.477], [9.547, 6.738, 21.676], [2.854, 1.27, 19.425], [2.538, 6.743, 21.679], [4.294, 4.338, 23.687], [1.278, 9.479, 14.468], [9.578, 6.615, 19.608], [0.793, 8.149, 22.163], [0.622, 8.038, 19.985], [6.389, 1.735, 15.362], [6.893, 5.868, 13.513], [0.794, 9.586, 23.689], [7.793, 6.78, 23.629], [4.003, 10.565, 18.451], [2.543, 5.487, 23.26], [7.792, 2.901, 22.163], [7.804, 7.366, 20.108], [6.244, 2.963, 16.909], [0.794, 2.901, 22.161], [6.043, 4.021, 21.867], [4.56, 7.661, 13.384], [6.026, 10.474, 16.155], [0.908, 7.409, 15.863], [6.046, 1.495, 21.68], [9.544, 5.486, 23.261], [0.791, 1.526, 23.633], [10.741, 10.089, 16.604], [1.749, 8.693, 17.806], [8.253, 2.665, 11.927], [10.514, 3.81, 15.107], [3.072, 0.389, 14.458], [10.46, 2.208, 13.087], [3.912, 3.542, 16.402], [4.373, 1.968, 15.05], [2.653, 2.839, 18.056], [6.726, 5.593, 18.18], [10.122, 1.565, 15.918], [8.519, 4.29, 14.154], [4.858, 5.091, 15.15], [0.445, 8.665, 11.998], [1.791, 4.092, 13.012], [2.763, 8.289, 12.16], [0.448, 5.437, 16.746], [6.197, 9.881, 13.229], [10.257, 7.829, 13.936], [3.572, 6.808, 15.303], [5.878, 7.697, 15.68]]}, "run_times": ["melt and quench of 2 cells with the learned potential PET-MAD, 64 runs (164 atoms): 2,737 to 4,659 s each on 4 vCPUs (AMD EPYC, Intel Xeon).", "r²SCAN relaxation, 128 runs (164 atoms): 130 to 1,307 s each on 16 vCPUs (AMD EPYC, Intel Xeon).", "HSE06 single point, 4 runs (164 atoms): 473 to 563 s each on 16 vCPUs (AMD EPYC)."]}